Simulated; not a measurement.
{"formula": "Li2MnVF6", "space_group": "R3", "property": "relaxed structure and formation energy", "method": {"name": "r²SCAN+U (U = 1.7 eV on Mn and 1 eV on V)", "program": "dft", "known_error": "On oxides and halides with a U in our tests, it missed measured formation enthalpies by 0.03 eV per atom and volumes by 1% on average. Its competing phases and elements may have used any of our builds. Put on one zero, their energies agreed within 0.13 meV per atom in nine of ten, but about one magnetic run in fifty ended in another state."}, "notes": ["A learned potential took the relaxation's first steps, and DFT finished it. No distortion of lower symmetry was looked for, except any that an order of spins or orbitals brings, so the crystal may be unstable against one.", "The hull is built from a list of measured and predicted phases of these elements, in the same method. Most of those were relaxed by a learned potential and then loosely by DFT, which in a few left the potential's cell as it was.", "The energies of the metals with a U, and of O₂, F₂ and Cl₂, each have a shift that is fitted to measured formation enthalpies.", "In our tests on fluorides of Cr and Co, the method favoured the metal's higher valence by about 0.2 eV per metal atom, which bears on the energy above the hull.", "A label such as Li1 counts that element's sites, in the structure's order.", "The formation energy is relative to bcc Li, Mn's fitted energy, V's fitted energy and F₂'s fitted energy.", "Our list of phases has no other structure of this formula, so none was compared.", "In our tests on five chlorides and bromides, the gap in r²SCAN with a U was up to 1.5 eV too narrow. We have tested no fluoride, whose gap may be several eV too narrow.", "r²SCAN+U can choose the wrong magnetic order, or give one to a crystal that really has none."], "values": {"formation_energy_eV_per_atom": -3.035, "energy_above_hull_meV_per_atom": 23, "band_gap_eV": 2.61, "gap_is_direct": false, "least_direct_gap_eV": 2.9, "density_g_per_cm3": 3.53, "volume_Å3_per_atom": 10.99, "magnetic_order": "ferrimagnetic", "kind_of_order_is_decided_in_this_method": true, "net_moment_μB_per_formula_unit": 2.0, "dimensions_of_bonding": 3, "is_polar": true, "nearest_neighbours_Å": {"Li–F": 1.9, "V–F": 2.08, "Mn–F": 2.09}, "neighbours": {"Li1": "6 F (3 at 1.92 and 3 at 2.20 Å) [LiF₆ octahedron, uneven bonds, angles 79 to 103°]", "Li2": "6 F (3 at 1.90 and 3 at 2.30 Å) [LiF₆ octahedron, uneven bonds, angles 75 to 106°]", "Mn": "6 F (3 at 2.09 and 3 at 2.15 Å) [MnF₆ octahedron, angles 81 to 101°]", "V": "6 F (3 at 2.08 and 3 at 2.09 Å) [VF₆ octahedron, angles 84 to 99°]", "F1": "2 Li at 1.90 and 2.20 Å, 1 V at 2.09 Å and 1 Mn at 2.15 Å", "F2": "2 Li at 1.92 and 2.30 Å, 1 V at 2.08 Å and 1 Mn at 2.09 Å"}, "shortest_distances_of_other_pairs_Å": {"Li–Mn": 2.93, "Li–V": 2.96, "Li–Li": 3.74, "Mn–V": 3.76}, "lowest_mixture_of_other_formulas": [{"formula": "LiF", "space_group": "Fm-3m", "share_of_atoms": 0.4, "formation_energy_eV_per_atom": -3.182, "structure_is_from": "the Materials Project"}, {"formula": "MnF2", "space_group": "P4_2/mnm", "share_of_atoms": 0.3, "formation_energy_eV_per_atom": -2.953, "structure_is_from": "the Materials Project"}, {"formula": "VF2", "space_group": "P4_2/mnm", "share_of_atoms": 0.3, "formation_energy_eV_per_atom": -2.998, "structure_is_from": "the Materials Project"}], "energy_above_that_mixture_meV_per_atom": 23}, "structure": {"cell": {"a": 5.191, "c": 14.132}, "sites": [["Li", "3a", 0, 0, 0], ["Li", "3a", 0, 0, 0.4919], ["Mn", "3a", 0, 0, 0.2072], ["V", "3a", 0, 0, 0.7015], ["F", "9b", 0.011, 0.316, 0.1063], ["F", "9b", 0.0161, 0.6989, 0.6079]], "relaxed_in": "r²SCAN+U (U = 1.7 eV on Mn and 1 eV on V)", "before_relaxation": {"source": "a calculated one from the Alexandria database", "space_group": "R3", "cell": {"a": 5.288, "c": 14.437}, "sites": [["Li", "3a", 0, 0, 0], ["Li", "3a", 0, 0, 0.4928], ["Mn", "3a", 0, 0, 0.2071], ["V", "3a", 0, 0, 0.7027], ["F", "9b", 0.0071, 0.3135, 0.1082], ["F", "9b", 0.0103, 0.695, 0.6094]]}}, "notes_on_the_results": {"notes": ["Through its 6 F, Li1 shares a face with 1 Mn, edges with 3 V, and corners with 6 Li (Li–F–Li 131 to 134°) and 3 Mn. Through its 6 F, Li2 shares a face with 1 V, edges with 3 Mn, and corners with 6 Li (Li–F–Li 131 to 134°) and 3 V. Through its 6 F, Mn shares a face with 1 Li, edges with 3 Li, and corners with 3 Li and 6 V. Through its 6 F, V shares a face with 1 Li, edges with 3 Li, and corners with 3 Li and 6 Mn.", "Occupations of the d shells' natural orbitals, out of 1 for each spin, with U = 1.7 eV on Mn and 1 eV on V: Mn, majority 1.00 × 3, 0.99 × 2 and minority 0.07 × 2, 0.03, 0.02 × 2; V, majority 1.00 × 3, 0.11 × 2 and minority 0.10 × 2, 0.03 × 3.", "The band gap runs from the top of the valence bands at the zone-boundary point k = (0, 0, 1.5) in the minority spin to the bottom of the conduction bands at Γ in the other. The least direct gap within one spin lies at Γ. Here k is in the reciprocal axes of the conventional cell."]}, "run_times": {"relaxation_and_ground_state": ["The learned potential PET-OMat, first guess at the structure, which DFT may not use (10 atoms): 15 s on 4 vCPUs (AMD EPYC).", "r²SCAN+U single point, 8 runs (spin-polarised): from 4 s (10 atoms, 98 k-points, light settings) to 28 s (10 atoms, 7×7×7 k-mesh) on 4 vCPUs, summing to 76 s.", "r²SCAN+U single point, 7 runs (spin-polarised): from 10 s (10 atoms, 432 k-points) to 49 s (20 atoms, 216 k-points) on 16 vCPUs (Intel Xeon), summing to 2.0 min.", "r²SCAN+U relaxation (10 atoms, 98 k-points, spin-polarised, 6 steps): 14 s on 16 vCPUs (Intel Xeon).", "r²SCAN+U single point with band energies, 2 runs (10 atoms, 432 k-points, spin-polarised): 9 s (bands at 13 k-points) and 18 s (bands at 92 k-points) on 16 vCPUs (Intel Xeon).", "Together these used 50 vCPU-minutes."]}}